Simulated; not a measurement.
{"formula": "TlMn(PO4)2", "space_group": "R-3", "property": "relaxed structure and formation energy", "method": {"name": "r²SCAN+U (U = 1.7 eV on Mn)", "program": "our DFT code", "known_error": "On oxides and halides with a U in our tests, it missed measured formation enthalpies by 0.03 eV per atom and volumes by 1% on average. Its competing phases and elements may have used any of our builds. Put on one zero, their energies agreed within 0.13 meV per atom in nine of ten, but about one magnetic run in fifty ended in another state."}, "notes": ["A learned potential took the relaxation's first steps, and DFT finished it. No distortion of lower symmetry was looked for, except any that an order of spins or orbitals brings, so the crystal may be unstable against one.", "The values with spin–orbit coupling rest on a further run, with no atom moved and the spins started along c. All the others leave it out. In our tests on six compounds, our DFT code and VASP differed by 0.01 eV per atom on average in the coupling's effect on the formation energy.", "The hull is built from a list of measured and predicted phases of these elements, in the same method. Most of those were relaxed by a learned potential and then loosely by DFT, which in a few left the potential's cell as it was.", "The energies of the metals with a U, and of O₂, F₂ and Cl₂, each have a shift that is fitted to measured formation enthalpies.", "The states at the Fermi level are averaged over about 0.1 eV.", "A label such as O1 counts that element's sites, in the structure's order.", "The formation energy is relative to hcp Tl, Mn's fitted energy, black P (measured enthalpies usually start from red P or else from white P, which lies higher) and O₂'s fitted energy.", "Our list of phases has no other structure of this formula, so none was compared.", "r²SCAN+U can choose the wrong magnetic order, or give one to a crystal that really has none."], "caution": "Some of these results are doubtful; see the notes after them.", "structure": {"cell": {"a": 4.669, "c": 22.521}, "sites": [["Tl", "3a", 0, 0, 0], ["Mn", "3b", 0, 0, 0.5], ["P", "6c", 0, 0, 0.2373], ["O", "6c", 0, 0, 0.306], ["O", "18f", 0.0059, 0.3685, 0.8833]], "relaxed_in": "r²SCAN+U (U = 1.7 eV on Mn)", "before_relaxation": {"source": "a calculated one from the Alexandria database", "space_group": "R-3", "cell": {"a": 4.758, "c": 23.725}, "sites": [["Tl", "3a", 0, 0, 0], ["Mn", "3b", 0, 0, 0.5], ["P", "6c", 0, 0, 0.2346], ["O", "6c", 0, 0, 0.3005], ["O", "18f", 0.0076, 0.3735, 0.8818]]}}, "values": {"formation_energy_eV_per_atom": -2.005, "energy_above_hull_meV_per_atom": 96, "band_gap_eV": 0.0, "states_at_fermi_level_per_eV_per_atom": 0.26, "unenhanced_sommerfeld_coefficient_mJ_per_K2_per_mol_of_atoms": 0.62, "density_g_per_cm3": 5.26, "volume_Å3_per_atom": 11.81, "magnetic_order": "ferromagnetic", "kind_of_order_is_decided_in_this_method": false, "net_moment_μB_per_formula_unit": 2.66, "formation_energy_with_spin_orbit_eV_per_atom": -1.99, "band_gap_with_spin_orbit_eV": 0.0, "states_at_fermi_level_with_spin_orbit_per_eV_per_atom": 0.26, "dimensions_of_bonding": 3, "is_polar": false, "nearest_neighbours_Å": {"P–O": 1.54, "Mn–O": 1.88, "Tl–O": 2.77}, "neighbours": {"Tl": "12 O (6 at 2.77 and 6 at 3.13 Å)", "Mn": "6 O at 1.88 Å [MnO₆ octahedron]", "P": "4 O (3 at 1.54 and 1 at 1.55 Å)", "O1": "1 P at 1.55 Å and 3 Tl at 2.77 Å", "O2": "1 P at 1.54 Å, 1 Mn at 1.88 Å (P–O–Mn 132°) and 1 Tl at 3.13 Å"}, "shortest_distances_of_other_pairs_Å": {"Tl–P": 3.46}, "lowest_mixture_of_other_formulas": [{"formula": "MnPO4", "space_group": "P2_1/c", "share_of_atoms": 0.5, "formation_energy_eV_per_atom": -2.34, "structure_is_by_analogy": true}, {"formula": "TlPO4", "space_group": "Cmcm", "share_of_atoms": 0.5, "formation_energy_eV_per_atom": -1.863, "structure_is_from": "the Materials Project"}], "energy_above_that_mixture_meV_per_atom": 96}, "notes_on_the_results": {"notes": ["Through its 12 O, Tl shares edges with 6 Tl and 6 P, and corners with 6 Mn. Through its 6 O, Mn shares corners with 6 Tl and 6 P. Through its 4 O, P shares edges with 3 Tl, and corners with 3 Mn.", "The magnetic order is undecided, since the lowest states are too close to rank with confidence.", "Occupations of the d shells' natural orbitals, out of 1 for each spin, with U = 1.7 eV on Mn: Mn, majority 0.99 × 3, 0.46 × 2 and minority 0.31 × 2, 0.14, 0.11 × 2.", "The electrons with a U may settle in several states, and this is the lowest that a search found in this cell.", "Its Fermi level lies about 0.4 eV below a gap of about 1.5 eV, with 1 hole between them for every 12 atoms.", "The crystal comes out as a metal with its U, which suits insulators: a U favours moments, and an order of charges or orbitals that would open a gap can be missed."]}, "run_times": {"relaxation_and_ground_state": ["The learned potential PET-OMat, first guess at the structure, which DFT may not use (12 atoms): 8 s on 4 vCPUs (Intel Xeon).", "Our DFT code, r²SCAN+U single point, 17 runs (12 atoms): from 6 s (32 k-points, spin-polarised, light settings) to 37 s (64 k-points, spin-polarised) on 4 vCPUs (Intel Xeon), summing to 5.0 min.", "Our DFT code, r²SCAN+U single point, 11 runs (spin-polarised, light settings): from 8 s (24 atoms, 128 k-points) to 29 s (24 atoms, 100 k-points) on 16 vCPUs, summing to 3.0 min.", "Our DFT code, r²SCAN+U search for the lowest filling of the orbitals, 2 runs (12 atoms, 25 k-points, spin-polarised, light settings): 8 to 13 s each on 4 vCPUs (Intel Xeon).", "Our DFT code, r²SCAN+U relaxation, 4 runs (12 atoms, spin-polarised): from 24 s to 86 s (both of those: 256 k-points, 9 steps) on 16 vCPUs (Intel Xeon), summing to 3.2 min.", "Our DFT code, r²SCAN+U single point with band energies, 3 runs (12 atoms, 648 k-points, spin-polarised): from 15 s (bands at 15 k-points) to 38 s (bands at 244 k-points) on 16 vCPUs (Intel Xeon), summing to 76 s.", "Our DFT code, r²SCAN+U single point with density of states (12 atoms, 196 k-points, 1,568-point k-mesh for the density of states, spin-polarised): 16 s on 16 vCPUs (Intel Xeon).", "Our DFT code, r²SCAN+U+SOC single point with density of states (12 atoms, 196 k-points, 1,568-point k-mesh for the density of states): 53 s on 16 vCPUs (Intel Xeon).", "Together these used 2.7 vCPU-hours."]}}